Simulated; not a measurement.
{"formula": "C7H2Ag2O6", "space_group": "C2/c", "property": "refractive index and optical absorption", "method": {"name": "r²SCAN+rVV10 by independent particles, moved to HSE06's gap, without excitons, local fields, phonons or spin–orbit coupling", "program": "dft", "known_error": "In our tests on 54 crystals with direct gaps over 1.2 eV, it missed the refractive index measured below the gap by 3% on average, while Abbe numbers were about a quarter too high, and absorption near the edge was often only half the measured."}, "notes": ["Local fields, which are strong in a molecule or a molecular ion, would lower the index most along its bonds, and can halve the birefringence, though they hardly changed a carbonate's.", "The onsets share the error of HSE06's gap. In our tests on 80 compounds of Cu or Ag, HSE06 missed the measured gap by 0.35 eV on average, and was usually too narrow.", "Coordinates of k are in the reciprocal axes of the conventional cell.", "The remaining notes are on the crystal's structure and ground state.", "r²SCAN+rVV10 puts Cu's and Ag's filled d levels too high, so such a compound's gap is typically 0.8 to 1.5 eV too narrow, and can close."], "structure": {"cell": {"a": 3.918, "b": 16.32, "c": 11.227, "beta": 97.4}, "sites": [["Ag", "8f", 0.1927, 0.2039, 0.3825], ["H", "8f", 0.2626, 0.4719, 0.5897], ["C", "4e", 0, 0.5452, 0.25], ["C", "8f", 0.1426, 0.4154, 0.1653], ["C", "8f", 0.1425, 0.4982, 0.1598], ["C", "8f", 0.18, 0.1424, 0.9112], ["O", "4e", 0, 0.3744, 0.25], ["O", "4e", 0, 0.6225, 0.25], ["O", "8f", 0.0453, 0.1116, 0.9959], ["O", "8f", 0.1707, 0.2163, 0.8783]], "relaxed_in": "r²SCAN+rVV10", "starting_structure": "a measured one from the Crystallography Open Database"}, "values": {"refractive_index_at_long_wavelengths": 1.96, "electronic_permittivity": 3.83, "refractive_index_at_589_nm": 2.03, "refractive_index_at_589_nm_by_polarisation": {"at 39° from a": 1.69, "at 32° from c": 2.04, "along b": 2.32}, "birefringence_at_long_wavelengths": 0.534, "birefringence_at_589_nm": 0.631, "abbe_number": 15, "onset_of_direct_absorption_at_1_per_μm_eV": 3.23, "onset_above_band_gap_eV": 0.16, "onset_of_direct_absorption_at_10_per_μm_eV": 3.33, "direct_absorption_at_589_nm_per_μm": 0, "efficiency_of_an_ideal_solar_cell_0.5_μm_thick_by_direct_absorption_percent": 2.5}, "ground_state": {"method": "r²SCAN+rVV10", "program": "dft", "energy_above_hull_meV_per_atom": 276, "magnetic_order": "none"}, "notes_on_the_results": {"notes": ["Every transition is moved up by 1.19 eV, which makes the least direct gap 3.22 eV, as in HSE06. The band gap in HSE06 is 3.07 eV, and without phonons nothing is absorbed between the two.", "The transition across r²SCAN+rVV10's least direct gap, at a point near k = (0.08, 0, 0.1), is forbidden or nearly so: its Kane energy 2|p|²/m is under 0.01 eV. The first transition at that point whose mean Kane energy is 1 eV or more lies 2.95 eV higher.", "Some polarisation reaches 1 per μm at 3.22 eV, and at 3.32 eV all of them do, a spread of 0.10 eV. The first polarisation lies along b and the last at 6° from c, 90° apart.", "Up to 10 eV, the mean ε₂, smoothed, has peaks of 1.0 at 3.4 eV, 3.4 at 4.6 eV, 3.0 at 6.0 eV and 2.6 at 9.2 eV.", "Sunlight (AM1.5G) offers 1.5 mA/cm² above the band gap of 3.07 eV, of which a film 500 nm thick on a mirror, with no reflection at its front, absorbs 1.0 by direct transitions. With only the radiative loss of a perfect absorber with that gap, a film's efficiency would be 2.5%.", "The remaining notes are on the crystal's structure and ground state.", "Its volume ends 6% smaller and its cell's c ends 6% shorter than in the measured structure from which it began."]}, "run_times": {"this_property": ["HSE06 single point with band energies (34 atoms, 24 k-points, bands at 6 k-points): 78 s on 16 vCPUs (AMD EPYC).", "r²SCAN+rVV10 single point with independent-particle optics, 2 runs (34 atoms, 60 k-points): 23 s (1 k-point for the optics, 45 empty bands) and 5.6 min (85 empty bands) on 16 vCPUs (AMD EPYC).", "Together these used 1.9 vCPU-hours."]}}